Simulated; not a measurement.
{"formula": "Rb2PdPu3O12", "space_group": "R-3", "property": "electric field gradients and quadrupole couplings", "method": {"name": "r²SCAN+U (U = 1 eV on Pu)", "program": "dft", "known_error": "In our tests on 74 crystals, none a known magnet or with a U, 83 quadrupole couplings lay typically 10% from the measured ones, but small ones can be far off, and in four salts with nearly degenerate d orbitals Fe's Mössbauer splittings were mostly 1.6 to 3 times too large."}, "notes": ["The gradients are for atoms at rest. Vzz is the tensor's principal value of largest size. A coupling is the size of eQVzz/h, for the isotope's tabulated quadrupole moment Q (Stone, IAEA, INDC(NDS)-0833, 2021). A site's number counts its element's sites in the structure's order.", "Spin–orbit coupling is left out, which can move the gradients at and beside Pu. In our tests it moved some heavy elements' by next to nothing, and Bi's in Bi₂Se₃ by over half.", "The gradients are those of the magnetic state, whose order, uneven filling of the orbitals or slight distortion can give a site a gradient or an asymmetry that the structure's symmetry forbids. Where it makes a site's atoms differ, the largest is given. An NQR line leaves out the hyperfine field of that order, which would split it.", "The remaining notes are on the crystal's structure and ground state.", "With spin–orbit coupling a gap in r²SCAN+U is usually too narrow, so it needn't be nearer the real one than the gap without.", "r²SCAN+U can choose the wrong magnetic order, or give one to a crystal that really has none."], "caution": "Some of these results are doubtful; see the notes after them.", "values": {"sites": {"Rb": {"Vzz_1e21_V_per_m2": 0.72, "asymmetry": 0.0, "Vzz_axis": "along c", "isotope": "87Rb", "quadrupole_coupling_size_MHz": 2.32, "highest_NQR_line_MHz": 1.16}, "Pd": {"Vzz_1e21_V_per_m2": null}, "Pu": {"Vzz_1e21_V_per_m2": null}, "O1": {"Vzz_1e21_V_per_m2": 5.19, "asymmetry": 0.59, "isotope": "17O", "quadrupole_coupling_size_MHz": 3.21, "highest_NQR_line_MHz": 0.909}, "O2": {"Vzz_1e21_V_per_m2": 10.0, "asymmetry": 0.42, "isotope": "17O", "quadrupole_coupling_size_MHz": 6.2, "highest_NQR_line_MHz": 1.8}}}, "structure": {"cell": {"a": 7.868, "c": 17.69}, "sites": [["Rb", "6c", 0, 0, 0.3627], ["Pd", "3a", 0, 0, 0], ["Pu", "9d", 0.5, 0, 0.5], ["O", "18f", 0.08, 0.5144, 0.8605], ["O", "18f", 0.0874, 0.545, 0.607]], "relaxed_in": "r²SCAN+U (U = 1 eV on Pu)", "starting_structure": "a calculated one from the Alexandria database"}, "ground_state": {"method": "r²SCAN+U", "program": "dft", "energy_above_hull_meV_per_atom": 103, "magnetic_order": "ferromagnetic"}, "notes_on_the_results": {"notes": ["In 10²¹ V/m², Vzz comes out as +1.3 (asymmetry 0.00) at Pd. That isn't given as a value, since it's what is left of large parts that cancel, on which our codes have disagreed.", "In 10²¹ V/m², Vzz comes out as +33.5 (asymmetry 1.00) at Pu. That isn't given as a value, since the f shell may be partly filled, and this calculation can't be relied on for which of its orbitals are filled.", "Where the asymmetry is near 1, Vzz's sign and axis say little.", "The remaining notes are on the crystal's structure and ground state.", "The crystal's relaxation began in space group R-3m with 18 atoms in the primitive cell, and didn't keep that symmetry.", "The ground state's moments on plutonium are the spins alone, without the orbital moments that spin–orbit coupling brings. The real moments on plutonium, and their order, may be quite different, or they may vanish.", "The electrons with a U may settle in several states, and this is the lowest that a search found in this cell. An order of f orbitals can distort a crystal far more here than it really does."]}, "run_times": {"this_property": ["r²SCAN+U single point with electric field gradients (18 atoms, 196 k-points, spin-polarised): 43 s on 16 vCPUs (Intel Xeon)."]}}